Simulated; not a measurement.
{"formula": "ScNb4C4", "space_group": "I4/m", "property": "surface energy and work function", "of": {"face": "(1 1 0)", "terminations": ["Sc, with NbC at 1.03 Å beneath it as cut", "NbC, with C at 1.01 Å beneath it as cut"]}, "method": {"name": "r²SCAN on a slab", "program": "dft", "known_error": "In our r²SCAN tests, work functions were 0.2 eV too low on average and up to 0.7 (37 faces of 16 crystals), and five elements' mean surface energies within 21% of measurement; compounds' are untested."}, "notes": ["The surface stress is rough: in our test on one face of a metal, it went from 0.8 to 1.9 N/m with the mesh and the thickness.", "The cut breaks 26.6 Sc–Nb (3.05 to 3.30 Å), 17.7 Nb–Nb (3.10 to 3.45 Å), 8.9 Nb–C (2.22 Å) and 8.9 Sc–C (2.29 Å) bonds per nm², for the two new faces together.", "The slab's two sides differ, so its energy and stress are their means, and any pair of numbers is in the order of the terminations.", "The slab is bare and stoichiometric. A learned potential (PET-OMat) chose its cut and starting positions, from which r²SCAN relaxed it, with its middle held. A reconstruction may have been missed, and no other thickness was tried."], "structure": {"cell": {"a": 7.18, "c": 4.446}, "sites": [["Sc", "2a", 0, 0, 0], ["Nb", "8h", 0.1808, 0.3841, 0], ["C", "8h", 0.0992, 0.6973, 0]], "relaxed_in": "r²SCAN", "starting_structure": "a calculated one from the Alexandria database", "slab": {"atoms": 27, "thickness_A": 15.2, "surface_cell": {"a": 4.45, "b": 5.54, "gamma": 66.4}}}, "values": {"mean_surface_energy_J_per_m2": 2.36, "work_function_eV": [2.7, 3.54], "mean_tensile_surface_stress_averaged_over_directions_N_per_m": 2.1, "outer_atoms_move_out_from_slab_middle_A": [{"Sc": -0.06}, {"Nb": -0.15, "C": 0.02}]}, "ground_state": {"method": "r²SCAN", "program": "dft", "energy_above_hull_meV_per_atom": 0, "magnetic_order": "none"}, "notes_on_the_results": {"notes": ["Another cut of this face gives 2.45 J/m²."]}, "run_times": {"this_property": ["The learned potential PET-OMat, first guess at the structure, which DFT may not use (9 atoms): 8 s on 4 vCPUs (Intel Xeon).", "The learned potential PET-OMat, screening and relaxations of candidate slabs, 4 runs (at most 112 atoms): from 31 s (1 face) to 2.9 min (14 faces) on 16 vCPUs, summing to 4.7 min.", "r²SCAN relaxation in a fixed cell, 4 runs (cell with vacuum): from 38 s (45 atoms, 36 k-points, 6 steps) to 2.2 min (54 atoms, 36 k-points, 7 steps) on 16 vCPUs, summing to 4.3 min.", "r²SCAN single point, 5 runs: from 14 s (9 atoms, 1,800 k-points) to 39 s (54 atoms, 78 k-points, cell with vacuum) on 16 vCPUs (AMD EPYC), summing to 2.0 min.", "r²SCAN single point, 3 runs: from 31 s (9 atoms, 13×13×13 k-mesh) to 2.3 min (27 atoms, 169 k-points, cell with vacuum) on 4 vCPUs (AMD EPYC), summing to 4.3 min.", "Together these used 3.2 vCPU-hours.", "These runs were for 4 cuts of its faces together."]}}